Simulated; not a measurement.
{"formula": "MgCdS2", "space_group": "R3m", "property": "Bader charges", "method": {"name": "r²SCAN, with Bader's analysis of the density", "program": "our DFT code", "known_error": "In our tests on over 100 crystals, our DFT code's and VASP's mean charges of an element differed by 0.01 e in the median, and by about 0.3 e at most, in perchlorates, where our DFT code's match a calculation with all the electrons."}, "notes": ["Sites are numbered by element in the order of the structure's list, and are given only where an element's atoms differ by 0.05 e or more.", "A Bader charge is not an oxidation state: in a salt it's usually smaller, and in an alloy it also counts how the atoms share the space.", "Our own script averages the atoms' charges, and gives any maximum of the density on a bond between two like atoms of a non-metal or metalloid to those atoms.", "The remaining notes are on the crystal's structure and ground state.", "The gap in r²SCAN is typically 20 to 30% too narrow, by our tests."], "values": {"mean_charges_e": {"Mg": 1.68, "Cd": 0.93, "S": -1.3}, "charges_of_unlike_sites_e": {"S1": -1.48, "S2": -1.12}, "mean_basin_volumes_Å3": {"Mg": 6.5, "Cd": 20.4, "S": 34.6}}, "structure": {"cell": {"a": 4.082, "c": 19.971}, "sites": [["Mg", "3a", 0, 0, 0], ["Cd", "3a", 0, 0, 0.4981], ["S", "3a", 0, 0, 0.3707], ["S", "3a", 0, 0, 0.8775]], "relaxed_in": "r²SCAN", "starting_structure": "a calculated one from the Alexandria database"}, "ground_state": {"method": "r²SCAN", "program": "our DFT code", "energy_above_hull_meV_per_atom": 20, "magnetic_order": "none"}, "run_times": {"this_property": ["Our DFT code, r²SCAN single point with Bader charges (4 atoms, 500 k-points): 6 s on 4 vCPUs (AMD EPYC)."]}}